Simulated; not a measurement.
{"formula": "LuWO4", "space_group": "P2/c", "property": "Bader charges", "method": {"name": "r²SCAN+U (U = 3 eV on W), with Bader's analysis of the density", "program": "our DFT code", "known_error": "In our tests on over 100 crystals, our DFT code's and VASP's mean charges of an element differed by 0.01 e in the median, and by about 0.3 e at most, in perchlorates, where our DFT code's match a calculation with all the electrons."}, "notes": ["Sites are numbered by element in the order of the structure's list, and are given only where an element's atoms differ by 0.05 e or more.", "A Bader charge is not an oxidation state: in a salt it's usually smaller, and in an alloy it also counts how the atoms share the space.", "Our own script averages the atoms' charges, and gives any maximum of the density on a bond between two like atoms of a non-metal or metalloid to those atoms.", "The values leave out spin–orbit coupling.", "The remaining notes are on the crystal's structure and ground state.", "The gap in r²SCAN+U may be too narrow, but a U on Mo or W can also open a gap in a crystal that is really a metal.", "The magnetic orders were compared without spin–orbit coupling, which is strong on W, and can change which is lowest.", "r²SCAN+U can choose the wrong magnetic order, or give one to a crystal that really has none.", "A U can give moments to a compound with one d electron that really has none, as it does the metal SrVO₃, and VO₂, whose ions really pair."], "caution": "The crystal's structure or ground state is in some doubt; see the notes after the results.", "values": {"mean_charges_e": {"Lu": 2.27, "W": 2.82, "O": -1.27}, "charges_of_unlike_sites_e": {"O1": -1.24, "O2": -1.3}, "mean_basin_volumes_Å3": {"Lu": 11.3, "W": 10.3, "O": 12.3}}, "structure": {"cell": {"a": 5.07, "b": 5.38, "c": 5.214, "beta": 96.29}, "sites": [["Lu", "2e", 0, 0.2348, 0.25], ["W", "2f", 0.5, 0.6978, 0.25], ["O", "4g", 0.2422, 0.0838, 0.6012], ["O", "4g", 0.2625, 0.4353, 0.9851]], "relaxed_in": "r²SCAN+U (U = 3 eV on W)", "starting_structure": "a calculated one from the Materials Project"}, "ground_state": {"method": "r²SCAN+U", "program": "our DFT code", "energy_above_hull_meV_per_atom": 9, "magnetic_order": "antiferromagnetic"}, "notes_on_the_results": {"notes": ["The remaining notes are on the crystal's structure and ground state.", "Learned potentials relaxed some other structures of this formula and put them higher, and DFT didn't calculate them, so one may still be lower.", "A U works against bonds between atoms of Mo or W, and favours moments in their place: in our tests with r²SCAN, it removed the pairs of MoO₂'s measured structure, and took the real La₂Mo₂O₇ from 9 to 67 meV per atom above the hull. Here such atoms have moments and lie near enough to bond, so those moments, the structure and any gap may be false, and the crystal may seem more stable than it is."]}, "run_times": {"this_property": ["Our DFT code, r²SCAN+U single point with Bader charges (12 atoms, 280 k-points, spin-polarised): 48 s on 16 vCPUs (AMD EPYC)."]}}